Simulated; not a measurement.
{"material": "amorphous Si₇₀Ba₂₀La₁₀ oxynitride with 16% N", "nominal_atomic_percent": {"Ba": 7.63, "La": 3.82, "N": 9.89, "O": 51.94, "Si": 26.71}, "how_its_cells_were_made": "The learned potential PET-MAD-S 1.6 cooled 6 melts of about 101 atoms (starting temperature 3900 to 4200 K) at 86 to 92 K/ps, with its pressure corrected to DFT's, to 45% of their starting temperature, and then to 300 K in a few ps. VASP, in r²SCAN+rVV10 without spin, then relaxed each glass's atoms and volume at 0 K. Springs kept the hot anions from pairing. So fast a quench leaves more disorder than a real glass has, and the composition may really crystallise or unmix.", "cell": "Number 2 of 6. One cell's values scatter about the glass's.", "atoms_in_the_cell": {"Ba": 7, "La": 4, "N": 10, "O": 52, "Si": 27}, "structure": {"method": "A learned potential's quench, last relaxed in r²SCAN+rVV10 by our DFT code.", "cubic_cell_side_angstrom": 11.3, "positions_angstrom": {"Ba": [[1.85, 1.34, 8.36], [7.54, 9.38, 6.12], [5.16, 3.95, 9.58], [3.16, 3.92, 5.61], [9.79, 2.31, 2.23], [4.55, 0.2, 0.6], [8.01, 8.31, 2.05]], "La": [[0.37, 7.95, 4.58], [3.91, 7.08, 0.09], [1.2, 0.28, 4.53], [3.33, 8.48, 7.39]], "N": [[7.06, 2.36, 5.01], [6.5, 1.66, 9.86], [0.72, 3.9, 1.61], [2.28, 4.46, 10.6], [5.54, 5.22, 1.53], [0.11, 2.21, 10.89], [5.47, 10.98, 5.41], [9.23, 10.8, 1.3], [0.5, 0.33, 1.93], [5.28, 1.65, 7.27]], "O": [[9.46, 5.08, 7.58], [8.61, 6.62, 10.05], [0.88, 8.17, 10.9], [4.89, 9.04, 10.32], [3.07, 5.03, 2.54], [5.98, 6.44, 10.37], [2.77, 6.92, 5.45], [4.87, 3.28, 3.43], [4.19, 10.54, 3.04], [3.98, 1.01, 9.61], [1.92, 9.39, 3.54], [3.25, 9.02, 1.18], [10.49, 10.31, 3.82], [10.17, 6.66, 0.78], [7.03, 5.98, 8.03], [9.71, 4.41, 4.2], [0.38, 2.62, 4.37], [9.46, 7.13, 4.17], [0.16, 0.09, 6.77], [2.29, 1.82, 0.49], [3.08, 6.64, 9.18], [10.24, 8.9, 6.52], [8.94, 0.29, 9.81], [6.75, 9.71, 3.47], [7.23, 3.17, 2.37], [7.82, 5.59, 5.6], [7.35, 9.84, 10.93], [10.99, 8.78, 1.9], [0.73, 5.69, 8.45], [1.32, 6.7, 1.75], [8.87, 2.8, 9.63], [0.85, 5.3, 3.89], [4.85, 5.66, 4.31], [6.05, 10.66, 8.62], [5.99, 0.94, 2.91], [5.11, 7.85, 5.93], [3.09, 1.31, 5.59], [10.0, 9.41, 10.4], [8.24, 4.8, 0.63], [0.28, 4.55, 6.17], [7.97, 1.28, 7.53], [7.1, 3.64, 7.35], [11.13, 3.24, 8.4], [0.69, 9.43, 8.58], [4.15, 7.89, 3.34], [2.94, 4.21, 8.03], [7.74, 5.68, 2.98], [0.99, 10.9, 10.63], [3.56, 10.78, 7.34], [1.45, 9.26, 6.17], [10.38, 4.64, 10.44], [7.06, 8.37, 8.82]], "Si": [[4.64, 4.83, 2.88], [6.28, 9.49, 9.71], [4.24, 7.12, 4.79], [8.9, 10.5, 11.0], [4.34, 0.48, 6.3], [2.23, 5.23, 9.09], [7.15, 6.84, 9.38], [11.26, 4.12, 4.63], [1.46, 5.15, 2.35], [7.1, 4.72, 1.82], [5.39, 0.9, 8.84], [0.15, 9.8, 7.03], [0.2, 7.58, 0.96], [8.01, 1.49, 9.19], [6.85, 2.14, 6.62], [3.31, 9.18, 2.77], [10.62, 10.43, 2.2], [0.29, 9.5, 10.13], [11.03, 4.7, 7.67], [8.72, 5.73, 4.27], [6.3, 2.41, 3.57], [1.46, 3.33, 0.23], [9.35, 5.65, 11.11], [7.9, 5.01, 7.1], [5.65, 10.84, 3.79], [0.91, 0.86, 0.41], [10.42, 3.11, 9.88]]}}, "density": {"method": "The volume that VASP's r²SCAN+rVV10 gave after the learned potential's quench.", "known_error": "It was 4% from the measured density (root mean square) in 45 oxide glasses and dense films.", "g_per_cm3": 3.74}, "thermal_conductivity": {"method": "Calculated by the harmonic theory of Allen and Feldman, in r²SCAN+rVV10 without spin, by our plane-wave PAW DFT code. That relaxed the cell's atoms again at its volume, to 0.003 eV/Å, and found its force constants by perturbation theory, at 500 eV and Γ. They were interpolated to 4×4×4 wavevectors, with the long-ranged forces of the Born charges. A mode's diffusivity sums its couplings to the others by the heat flux, and we gave that sum's delta function a Gaussian's standard deviation of 1.4 meV, which is four spacings of the lower half of the modes. The modes have Bose–Einstein statistics, and the structure is frozen at every temperature. Anharmonicity, the long free paths of sound waves, any electrons' heat and a film's interfaces are left out.", "known_error": "It usually reads low, and it failed its check on films. For about 55 bulk oxide glasses at room temperature, it gave a median 0.8 of the measured value, and 0.65 to 1.1 for eight in ten. About a quarter of those were measured as diffusivities, which we multiplied by our own heat capacities. For 19 oxide and nitride films the median was 0.8 too, but that range was 0.5 to 1.6, and it predicted the changes between one laboratory's films no better than assuming none. In–Zn and In–Ga–Zn oxides read 0.45 to 0.75, and no oxide of Hf or Zr could be checked. Other temperatures are nearly unchecked, and the cold values can be much lower still, as Si₃N₄'s was at 100 K.", "at_300_k_w_per_m_k": 0.705, "along_x_y_and_z_at_300_k_w_per_m_k": [0.613, 0.746, 0.756], "by_temperature_w_per_m_k": {"100 K": 0.371, "150 K": 0.501, "200 K": 0.591, "250 K": 0.656, "300 K": 0.705, "400 K": 0.771, "500 K": 0.812, "600 K": 0.838}}, "dielectric_response": {"method": "Perturbation theory in r²SCAN+rVV10 by our DFT code, on a shifted 2×2×2 mesh, with the ions' part from the harmonic modes at Γ. One soft mode can dominate that part in a cell.", "known_error": "These weren't themselves checked against measurements. In 356 oxide cells both constants were a median 2% above those of a method in VASP, whose static constant erred by about 25% against measured oxides. That one was 1.6 to 1.8 times too high for five of nine films with much La or Zr, and only 0.4 to 0.6 of the four highest measured constants, those of Nb₂O₅, SrTa₂O₆, LaLuO₃ and a bismuth borate.", "electronic_dielectric_constant": 2.95, "static_dielectric_constant": 9.97, "mean_born_charges_e": {"Ba": 2.66, "La": 3.93, "N": -2.18, "O": -1.9, "Si": 3.19}}, "run_times": ["r²SCAN+rVV10 relaxation, perturbation theory with a field and Allen–Feldman sums in our DFT code (100 atoms): 520 s on 16 vCPUs (AMD EPYC)."]}